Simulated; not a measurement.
{"material": "amorphous Hf₆₀W₄₀ oxide", "nominal_atomic_percent": {"Hf": 17.65, "O": 70.59, "W": 11.76}, "how_its_cells_were_made": "The learned potential PET-MAD-S 1.6 cooled 6 melts of about 102 atoms (starting temperature 4400 to 4500 K) at 96 to 99 K/ps, with its pressure corrected to DFT's, to 45% of their starting temperature, and then to 300 K in a few ps. VASP, in r²SCAN+rVV10 without spin, then relaxed each glass's atoms and volume at 0 K. Springs kept the hot anions from pairing. So fast a quench leaves more disorder than a real glass has, and the composition may really crystallise or unmix.", "cell": "Number 2 of 6. One cell's values scatter about the glass's.", "atoms_in_the_cell": {"Hf": 18, "O": 72, "W": 12}, "structure": {"method": "A learned potential's quench, last relaxed in r²SCAN+rVV10 by our DFT code.", "cubic_cell_side_angstrom": 11.473, "positions_angstrom": {"Hf": [[11.37, 11.29, 1.25], [10.94, 4.84, 0.56], [9.57, 0.35, 10.2], [7.87, 8.55, 8.49], [6.98, 3.79, 5.79], [6.91, 7.59, 4.89], [1.57, 0.15, 8.37], [2.55, 2.44, 1.43], [8.48, 9.3, 1.29], [5.92, 0.3, 0.74], [5.48, 1.81, 8.85], [3.39, 11.2, 2.75], [3.91, 4.13, 7.17], [1.7, 1.81, 5.36], [4.37, 9.67, 9.42], [5.29, 8.41, 1.08], [4.41, 11.33, 5.93], [3.66, 8.21, 3.89]], "O": [[2.87, 3.43, 11.15], [9.37, 3.36, 0.22], [5.52, 8.03, 3.14], [2.22, 9.41, 2.93], [8.79, 3.16, 6.4], [7.13, 2.31, 4.32], [6.03, 5.28, 2.85], [7.78, 11.23, 2.25], [5.89, 3.53, 7.4], [3.53, 6.09, 4.0], [5.06, 7.99, 5.6], [0.77, 6.5, 0.8], [0.84, 9.38, 0.71], [9.74, 7.63, 1.71], [11.06, 2.85, 4.89], [7.31, 6.62, 9.24], [0.87, 9.88, 7.31], [5.57, 0.83, 7.21], [10.37, 4.48, 2.57], [8.94, 10.34, 8.8], [10.56, 8.88, 4.95], [3.23, 7.54, 1.72], [3.33, 1.01, 4.4], [7.94, 1.05, 11.13], [2.69, 0.6, 6.77], [1.28, 2.02, 9.14], [11.13, 1.01, 11.25], [6.71, 9.82, 0.5], [9.06, 0.43, 4.38], [0.47, 7.54, 3.15], [0.46, 4.39, 10.34], [9.88, 10.72, 6.4], [6.54, 2.4, 1.21], [9.58, 5.89, 10.96], [8.54, 8.33, 10.68], [7.67, 8.29, 6.53], [10.11, 8.14, 8.04], [7.06, 7.3, 0.94], [2.45, 3.42, 6.09], [4.02, 1.19, 1.16], [4.51, 10.22, 1.4], [11.27, 10.91, 9.23], [9.71, 10.44, 0.26], [6.23, 9.41, 8.84], [9.69, 1.84, 8.69], [3.77, 2.77, 8.73], [6.56, 11.02, 5.12], [1.68, 0.53, 1.87], [4.49, 8.31, 10.81], [2.84, 10.95, 9.59], [8.26, 8.56, 3.53], [1.59, 2.7, 3.41], [7.02, 5.69, 5.39], [2.48, 4.88, 8.52], [0.65, 3.33, 1.28], [10.54, 1.46, 2.44], [2.42, 7.94, 5.7], [9.58, 6.29, 4.34], [0.48, 0.06, 4.55], [3.75, 3.79, 2.26], [3.15, 8.1, 8.61], [6.96, 2.91, 9.71], [4.15, 10.09, 4.35], [5.35, 0.34, 10.26], [10.32, 10.11, 2.77], [7.19, 4.85, 11.44], [5.5, 0.56, 2.96], [11.15, 4.02, 7.72], [4.18, 9.76, 7.18], [4.22, 6.11, 7.06], [0.2, 1.36, 6.85], [4.93, 3.81, 5.08]], "W": [[10.4, 10.74, 4.54], [11.23, 2.97, 3.07], [10.01, 7.73, 3.54], [10.34, 2.61, 7.2], [10.61, 9.81, 7.82], [7.1, 0.57, 3.79], [1.91, 3.61, 9.64], [7.93, 6.58, 10.92], [7.62, 3.02, 11.4], [4.57, 4.73, 3.54], [3.69, 7.85, 6.92], [1.43, 7.98, 1.64]]}}, "density": {"method": "The volume that VASP's r²SCAN+rVV10 gave after the learned potential's quench.", "known_error": "It was 4% from the measured density (root mean square) in 45 oxide glasses and dense films.", "g_per_cm3": 7.22}, "thermal_conductivity": {"method": "Calculated by the harmonic theory of Allen and Feldman, in r²SCAN+rVV10 without spin, by our plane-wave PAW DFT code. That relaxed the cell's atoms again at its volume, to 0.003 eV/Å, and found its force constants by perturbation theory, at 500 eV and Γ. They were interpolated to 4×4×4 wavevectors, with the long-ranged forces of the Born charges. A mode's diffusivity sums its couplings to the others by the heat flux, and we gave that sum's delta function a Gaussian's standard deviation of 1 meV, which is four spacings of the lower half of the modes. The modes have Bose–Einstein statistics, and the structure is frozen at every temperature. Anharmonicity, the long free paths of sound waves, any electrons' heat and a film's interfaces are left out.", "known_error": "It usually reads low, and it failed its check on films. For about 55 bulk oxide glasses at room temperature, it gave a median 0.8 of the measured value, and 0.65 to 1.1 for eight in ten. About a quarter of those were measured as diffusivities, which we multiplied by our own heat capacities. For 19 oxide and nitride films the median was 0.8 too, but that range was 0.5 to 1.6, and it predicted the changes between one laboratory's films no better than assuming none. In–Zn and In–Ga–Zn oxides read 0.45 to 0.75, and no oxide of Hf or Zr could be checked. Other temperatures are nearly unchecked, and the cold values can be much lower still, as Si₃N₄'s was at 100 K.", "at_300_k_w_per_m_k": 0.553, "along_x_y_and_z_at_300_k_w_per_m_k": [0.528, 0.55, 0.581], "by_temperature_w_per_m_k": {"100 K": 0.308, "150 K": 0.401, "200 K": 0.466, "250 K": 0.516, "300 K": 0.553, "400 K": 0.604, "500 K": 0.634, "600 K": 0.653}}, "dielectric_response": {"method": "Perturbation theory in r²SCAN+rVV10 by our DFT code, on a shifted 2×2×2 mesh, with the ions' part from the harmonic modes at Γ. One soft mode can dominate that part in a cell.", "known_error": "These weren't themselves checked against measurements. In 356 oxide cells both constants were a median 2% above those of a method in VASP, whose static constant erred by about 25% against measured oxides. That one was 1.6 to 1.8 times too high for five of nine films with much La or Zr, and only 0.4 to 0.6 of the four highest measured constants, those of Nb₂O₅, SrTa₂O₆, LaLuO₃ and a bismuth borate.", "electronic_dielectric_constant": 3.8, "static_dielectric_constant": 15.8, "mean_born_charges_e": {"Hf": 5.16, "O": -2.17, "W": 5.28}}, "run_times": ["r²SCAN+rVV10 relaxation, perturbation theory with a field and Allen–Feldman sums in our DFT code (102 atoms): 913 s on 16 vCPUs (AMD EPYC)."]}